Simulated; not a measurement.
{"step": "Ru(acac)3* → Ru(acac)2* + acac*", "covered_by": "Al*, 10 in the cell, or 5.9 a nm²", "abbreviations": {"acac": "acetylacetonate, C5H7O2"}, "face": "Ru(10-15)", "about": "Part of a network of reactions for the thermal atomic layer deposition of Ru on itself. The slab was cut from the crystal at rev-vdW-DF2's lattice (a = 2.711, c = 4.276 Å), and is 7.2 Å thick, with its lowest 50% of atoms held. It has narrow (0001) terraces, between steps of both close-packed sorts. In rev-vdW-DF2's tests of this slab with Cl, CO and an adatom, a finer k-mesh than the energies' moved an energy of adsorption by up to 0.01 eV (0.6%), a wider cell (where the site was the same) by 0.01 eV (0.6%), and more held layers by 0.13 eV (7.0%), where the percentages are of those energies' mean size.", "method": "Plane-wave PAW DFT in our DFT code. rev-vdW-DF2 made the structures and vibrations, from starts that learned potentials proposed, and r²SCAN+rVV10, optB88-vdW and RPBE are single points on those structures. optB88-vdW is close kin to rev-vdW-DF2, so their agreement shows little. RPBE has no dispersion, so it binds large fragments too weakly, to the slab and to each other. A star marks what is adsorbed. Energies are electronic, with no zero-point energy unless they say so. PET-MAD ran with D3 dispersion. The slab is Ru100, with its lowest 50 atoms held, in a cell of 1.69 nm² by 27.5 Å, with a dipole correction. Its k-mesh is 2×2 shifted for structures and 2×2 shifted for energies, which are extrapolated from a Gaussian smearing of 0.2 eV. Each energy had a search for lower electronic states. rev-vdW-DF2's also tested for a magnet, and the other methods have spin only where it found one. In a bond or a structure the slab's atoms are marked (s) and the layer's (l), and z is from the slab's highest atom under the layer alone. Atoms count as bonded within 1.22 times the sum of their covalent radii plus 0.1 Å, and hollows of different stacking aren't told apart. Wavenumbers are with the slab held still, so by the reduced mass the stretch of a bond to one of its atoms is too low, by up to about half where that atom is much the lighter. The layer is held still too, so the stretch of a heavy atom's bond to one of its light atoms can be several times too low. The layer serves as the surface. Its atoms stay near their places in the lowest arrangement found in which all touch the slab, and none of the slab's moves by over about 1.8 Å. Each energy is taken against that layer alone. Whatever the equation names is added to the whole layer. Whether such a layer would form, or last at a process's temperature, isn't tested here. Each reactant and product is at its lowest found, in a cell of its own with the whole layer. But Ru(acac)3* was sought by landing the free molecule, so a lower form may lie behind a barrier. A path may pass through such a form, and the values still count from the given one.", "the_layer_alone_in_rev-vdW-DF2": {"copies_by_their_bonds": {"Al to 5 Ru": 10}, "contacts_of_bonding_length_between_copies": {"Al–Al": 10}}, "search": "The learned potential PET-MAD began 32 scans, and refined the lowest. DFT tried 1 of its lowest paths, and a lower one may exist. Moves between sites are taken to be faster than the step.", "known_errors": ["Against 15 barriers of small molecules on Ru, Rh, Ir and NiAl, derived from measurements (three are those of functionals that match molecular beams, one of them RPBE), the mean absolute error was 0.41 eV (46% of the mean size) in rev-vdW-DF2, 0.50 (55%) in r²SCAN+rVV10, 0.35 (39%) in optB88-vdW and 0.16 (18%) in RPBE. On average rev-vdW-DF2 put the 7 from the gas 0.56 eV (77%) too low, the 5 splittings on the surface 0.29 eV (31%) too low and the 3 recombinations 0.28 eV (22%) too high. In rev-vdW-DF2, 29 differences between them of over 0.2 eV (0.87 on average) were 58% off, and 86% had the right sign. So rev-vdW-DF2 missed our pass mark (0.2 eV and 25%, with differences under 50% off and 85% right in sign). RPBE met it. Trends between faces are barely tested. No measured case had a halogen, a precursor or a large ligand, or was on Mo or a silicide.", "In all 26 whole reactions that were checked against tabulated enthalpies (of metal halides, carbonyls and RuO₄), all four methods put the way from the gaseous precursor to the film too far uphill, by a mean 1.6 to 1.9 eV a molecule (47% to 57% of the mean size). Their spread doesn't show this error, and how it's shared among the steps is unknown.", "That check is of clean faces. Among spectators only two values were checked, water's binding among O on Ru and CO's barrier to burning among O on Rh (with 0.44 of a layer, against the measured 0.5), and the mean absolute error was 0.18 eV (20% of the mean size) in rev-vdW-DF2, 0.33 (37%) in r²SCAN+rVV10, 0.18 (21%) in optB88-vdW and 0.27 (30%) in RPBE. These are too few for a pass.", "A lower arrangement may exist. A fragment that is no step's reactant has seldom had such a start.", "Of 161 random states and tops on covered faces, a search twice as long from another seed found one lower by over 0.1 eV for 29 (18%), by 1.12 eV at most, and only a higher one for 25. It found one for 1 of the 2 that had none.", "In 14 random cases with no spin in the narrower cells, VASP's r²SCAN+rVV10 gave the saddles' heights over their two ends within 0.008 eV of this program's on average (1.0% of their mean size), and 0.04 eV at worst."], "outcome": "The top is a saddle that was converged on DFT's forces, with a negative curvature along its mode. DFT relaxations from its two sides gave the structures before and after it. Those could stop at 0.05 eV/Å, so either may be a shelf and no true minimum.", "top_above_the_reactants_eV": {"covered": {"rev-vdW-DF2": 1.72, "r²SCAN+rVV10": 2.03, "optB88-vdW": 1.55, "RPBE": 1.8, "range": "0.48 eV, 27% of their mean size (0.48 eV without RPBE)"}, "clean": {"rev-vdW-DF2": 0.64, "r²SCAN+rVV10": 0.67, "optB88-vdW": 0.75, "RPBE": 0.97}}, "top_above_the_free_molecule_eV": {"covered": {"rev-vdW-DF2": -1.32, "r²SCAN+rVV10": -1.57, "optB88-vdW": -1.49, "RPBE": 2.04, "range": "3.61 eV, 225% of their mean size (0.25 eV without RPBE)", "signs": "differ, but only by RPBE's"}, "clean": {"rev-vdW-DF2": -4.96, "r²SCAN+rVV10": -5.76, "optB88-vdW": -4.88, "RPBE": -0.48}}, "rise_of_the_top_from_the_clean_face_eV": {"rev-vdW-DF2": 3.64, "r²SCAN+rVV10": 4.19, "optB88-vdW": 3.39, "RPBE": 2.52, "range": "1.67 eV, 49% of their mean size (0.80 eV without RPBE)", "signs": "agree"}, "rates": {"about": "By transition-state theory, at kT/h over the highest in free energy of the top and the two sides, with no tunnelling, diffusion or count of equivalent paths. Where two fragments meet, a constant is per site, and is to be multiplied by both coverages. The adsorbate's atoms vibrate harmonically on a rigid slab, with imaginary modes and those under 50 cm⁻¹ raised to that, which understates the entropy of what is loosely bound. They leave out the layer's own vibrations and the entropy of its arrangements. The products apart have no energy here, so no rise to them is counted.", "°C": [200, 300, 400], "forward": {"rev-vdW-DF2_zero_point_change_to_the_top_eV": -0.04, "rev-vdW-DF2_prefactor_over_the_top_at_300_°C_per_s": "5.1e+13", "log10_rate_constant_per_s": {"rev-vdW-DF2": [-4.3, -1.0, 1.3], "r²SCAN+rVV10": [-7.6, -3.8, -1.1], "optB88-vdW": [-2.5, 0.4, 2.5], "RPBE": [-5.1, -1.7, 0.7], "range": [5.1, 4.2, 3.6], "range_without_RPBE": [5.1, 4.2, 3.6]}}, "from_the_gas": {"about": "Of an ideal gas that is trapped at every collision, and then either leaves or takes this step, on 15 sites a nm².", "collisions_per_site_and_s_at_10_Pa": [4000.0, 3700.0, 3400.0], "log10_chance_per_collision": {"rev-vdW-DF2": [0.0, 0.0, 0.0], "r²SCAN+rVV10": [0.0, 0.0, 0.0], "optB88-vdW": [0.0, 0.0, 0.0], "RPBE": [-29.5, -25.8, -23.2], "range": [29.5, 25.8, 23.2], "range_without_RPBE": [0.0, 0.0, 0.0]}}}, "in_rev-vdW-DF2": {"apart": {"Ru(acac)3*": "C to 1 Ru (×2); O to 1 Al (×2); C to 3 Ru; H to 1 Ru (×2)"}, "along_the_path": {"before": {"eV_against_the_top_on_the_structures_mesh": -0.92, "parting_Ru1–O15_Å": 2.1, "bonded": "O to 1 Ru; C to 1 Ru; C to 2 Al and 1 Ru; O to 1 Al (×2)"}, "top": {"eV_against_the_top_on_the_structures_mesh": 0.0, "parting_Ru1–O15_Å": 2.35, "bonded": "Ru to 2 Al; O to 1 Ru; C to 1 Ru; C to 1 Al and 1 Ru; O to 1 Al (×2); C to 1 Al"}, "after": {"eV_against_the_top_on_the_structures_mesh": -1.51, "parting_Ru1–O15_Å": 3.37, "bonded": "Ru to 2 Al; O to 1 Ru; C to 1 Ru; C to 1 Al and 1 Ru; O to 2 Al; O to 1 Al and 1 Ru; C to 1 Al"}}, "at_the_top": {"bonds_to_the_slab_Å": {"Ru1–Al(l)": [2.67, 3.0], "O7–Ru(s)": [2.15], "C8–Ru(s)": [2.21], "C10–Ru(s)": [2.3], "C10–Al(l)": [2.55], "O15–Al(l)": [1.81], "O21–Al(l)": [1.87], "C22–Al(l)": [2.32]}, "own_bonds_Å": {"C2–C6": 1.51, "C6–O7": 1.26, "C6–C8": 1.45, "C8–C10": 1.47, "C10–C11": 1.53, "Ru1–O15": 2.35, "C10–O15": 1.41, "C16–H17": 1.14, "C16–C20": 1.47, "Ru1–O21": 2.14, "C20–O21": 1.34, "C20–C22": 1.43, "C22–C24": 1.44, "C24–C25": 1.5, "Ru1–O29": 2.03, "C24–O29": 1.28, "C30–C34": 1.51, "Ru1–O35": 2.0, "C34–O35": 1.29, "C34–C36": 1.4, "C36–C38": 1.41, "C38–C39": 1.5, "Ru1–O43": 1.98, "C38–O43": 1.29}, "bader_charge_e": -2.17, "bader_charges_e": {"Ru1": 0.92, "C2": -0.01, "C6": 0.84, "O7": -1.12, "C8": -0.14, "C10": 0.28, "C11": 0.0, "O15": -1.26, "C16": 0.01, "C20": 0.57, "O21": -1.29, "C22": -0.35, "C24": 0.74, "C25": 0.01, "O29": -1.08, "C30": 0.02, "C34": 0.71, "O35": -1.07, "C36": -0.05, "C38": 0.71, "C39": 0.02, "O43": -1.05}, "work_function_eV": {"the_layer_alone": 4.55, "with_it": 3.57}, "wavenumbers_cm-1": "144i 33 49 51 58 59 63 73 89 92 96 107 116 126 131 140 150 162 173 179 195 197 200 213 224 232 238 247 250 255 261 264 291 313 355 361 377 396 418 424 431 460 472 481 520 524 546 548 583 629 629 633 641 674 754 773 803 865 873 894 895 919 932 949 957 968 982 985 990 1000 1001 1002 1009 1011 1013 1058 1134 1171 1183 1203 1238 1253 1257 1278 1319 1338 1339 1344 1346 1348 1368 1372 1385 1395 1401 1402 1406 1413 1415 1418 1423 1426 1432 1441 1446 1487 1504 1505 2407 2887 2926 2933 2937 2941 2944 2979 2984 2992 2996 2997 3006 3014 3023 3023 3028 3043 3046 3049 3099", "structure_Å": "Ru1 0.00 0.00 3.06; C2 4.28 0.78 3.62; H3 5.24 0.27 3.74; H4 4.44 1.86 3.47; H5 3.70 0.65 4.55; C6 3.46 0.20 2.49; O7 2.62 0.97 1.94; C8 3.62 -1.20 2.16; H9 4.55 -1.62 2.56; C10 2.55 -2.19 2.18; C11 2.85 -3.38 3.09; H12 3.87 -3.76 2.94; H13 2.14 -4.22 2.94; H14 2.72 -3.05 4.13; O15 1.17 -1.88 2.27; C16 -3.80 0.67 2.96; H17 -4.42 0.64 2.00; H18 -4.36 1.27 3.69; H19 -3.71 -0.38 3.28; C20 -2.49 1.22 2.63; O21 -1.72 0.43 1.87; C22 -2.11 2.59 2.83; H23 -2.90 3.27 3.20; C24 -0.78 2.91 3.28; C25 -0.38 4.31 3.64; H26 -0.02 4.32 4.68; H27 0.45 4.64 3.00; H28 -1.21 5.01 3.52; O29 0.09 1.99 3.44; C30 2.28 -1.15 6.48; H31 2.11 -1.93 7.23; H32 3.28 -1.28 6.05; H33 2.25 -0.16 6.97; C34 1.24 -1.19 5.38; O35 1.38 -0.26 4.49; C36 0.27 -2.20 5.39; H37 0.35 -2.94 6.18; C38 -0.83 -2.35 4.52; C39 -1.76 -3.53 4.64; H40 -1.69 -4.13 3.72; H41 -2.80 -3.18 4.71; H42 -1.51 -4.16 5.50; O43 -1.14 -1.53 3.57; Al(l) 0.63 -1.56 0.58; Al(l) -0.44 0.89 0.59; Ru(s) 2.02 0.68 -0.10; Ru(s) 3.29 -1.76 0.04; Al(l) 2.07 -3.99 0.44; Al(l) -1.80 3.27 0.63"}}, "notes": ["Ru(acac)3* is bound differently on the clean face (Ru to 2 Ru; O to 1 Ru (×4); C to 1 Ru (×3); C to 2 Ru), so the two faces' values are of unlike states.", "Ru(acac)3* is taken as it lands from the gas, with no full bond from its Ru to the slab. A form with one may be much lower, and may be the one in which it lands on another face.", "In RPBE the reactant lies above the free molecule at this structure, so barriers and rates from that state mean little there."], "run_times": ["a search for a fragment's layers with the learned potential PET-MAD (135 atoms): 1,962 s on 16 vCPUs (AMD EPYC).", "anneals by molecular dynamics, and relaxations with a learned potential, and not DFT (110 atoms): 121 s on one shared H100.", "relaxations with a learned potential, and not DFT (110 atoms): 2 s on one shared H100.", "rev-vdW-DF2 relaxation of a slab in our DFT code, 2 runs (110 atoms): 91 to 99 s each on 16 vCPUs (AMD EPYC).", "rev-vdW-DF2 single point on a slab in our DFT code, with a search for lower electronic states, 4 runs (110 to 153 atoms): 54 to 2,099 s each on 16 vCPUs (AMD EPYC, Intel Xeon).", "a search for a fragment's poses with the learned potential PET-MAD (153 atoms): 2,495 s on 16 vCPUs (AMD EPYC).", "a search for a step's saddles with the learned potential PET-MAD (153 atoms): 3,843 s on 16 vCPUs (Intel Xeon).", "rev-vdW-DF2 search for a saddle and its ends in our DFT code, with the learned potential PET-MAD choosing the steps, 2 runs (153 atoms): 7,649 to 12,592 s each on 16 vCPUs (Intel Xeon).", "r²SCAN+rVV10 single point on a slab in our DFT code, with a search for lower electronic states, 2 runs (110 to 153 atoms): 433 to 895 s each on 16 vCPUs (Intel Xeon).", "optB88-vdW single point on a slab in our DFT code, with a search for lower electronic states, 2 runs (110 to 153 atoms): 177 to 264 s each on 16 vCPUs (AMD EPYC, Intel Xeon).", "RPBE single point on a slab in our DFT code, with a search for lower electronic states, 2 runs (110 to 153 atoms): 60 to 239 s each on 16 vCPUs (AMD EPYC, Intel Xeon).", "rev-vdW-DF2 relaxation of a held top in our DFT code, with the learned potential PET-MAD choosing the steps (153 atoms): 608 s on 16 vCPUs (AMD EPYC).", "rev-vdW-DF2 force constants of an adsorbate by finite differences in our DFT code, 8 runs (153 atoms): 1,887 to 7,031 s each on 16 vCPUs (Intel Xeon)."]}